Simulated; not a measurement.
{"formula": "FeC2O4·2H2O", "space_group": "C2/c", "property": "band gap and magnetic moments under pressure", "method": {"name": "r²SCAN+U+rVV10 (U = 2.5 eV on Fe), from cells of slightly less and more volume with the shape and atoms relaxed, at 0 K", "program": "dft", "known_error": "In our tests of r²SCAN on nine mostly stiff crystals without moments, the gap's dE/d ln V was on average 1.0 eV from the measured one and its dE/dP 7 meV per GPa, though a soft crystal's error per GPa can be many times that, and those tests say nothing of a magnet's slopes."}, "notes": ["Its molecules, chains or layers are only weakly bound to one another, so the modulus, and any slope per GPa, is rough.", "The remaining notes are on the crystal's structure and ground state.", "In our tests on oxides, the gap in r²SCAN with a U missed measured ones by 0.5 eV on average, and was about as often too wide as too narrow.", "r²SCAN+U+rVV10 can choose the wrong magnetic order, or give one to a crystal that really has none."], "caution": "The crystal's structure or ground state is in some doubt; see the notes after the results.", "values": {"gap_slope_with_pressure_meV_per_GPa": -81.4, "gap_slope_with_log_volume_eV": 1.69, "least_direct_gap_slope_with_log_volume_eV": 1.64, "log_moment_slope_with_log_volume": 0.01, "hydrostatic_bulk_modulus_GPa": 20.8}, "structure": {"cell": {"a": 11.07, "b": 5.585, "c": 9.292, "beta": 124.43}, "sites": [["Fe", "4e", 0, 0.0603, 0.25], ["H", "8f", 0.1696, 0.157, 0.1433], ["H", "8f", 0.2287, 0.3835, 0.6499], ["C", "8f", 0.0517, 0.4384, 0.8512], ["O", "8f", 0.0891, 0.3617, 0.4262], ["O", "8f", 0.0901, 0.2381, 0.9247], ["O", "8f", 0.1844, 0.0583, 0.2395]], "relaxed_in": "r²SCAN+U+rVV10 (U = 2.5 eV on Fe)", "starting_structure": "a measured one from the Crystallography Open Database"}, "ground_state": {"method": "r²SCAN+U+rVV10", "program": "dft", "energy_above_hull_meV_per_atom": 40, "band_gap_eV": 2.07, "magnetic_order": "antiferromagnetic"}, "notes_on_the_results": {"notes": ["With 2% less and more volume (steps of 0.02 in ln V), and the shape and atoms relaxed, in the same magnetic order, the pressure changes by +0.46 and −0.37 GPa, which is a bulk modulus of 20.8 GPa. Each 1% of volume changes a by 0.92%, b by 0.05% and c by 0.37%, and the angles too.", "The r²SCAN+U+rVV10 gap changes by −33 meV when squeezed and by +34 meV when stretched, so dE/d ln V is 1.69 eV and dE/dP is −81.4 meV per GPa.", "The least direct gap changes by −32 meV when squeezed and by +33 meV when stretched, so its dE/d ln V is 1.64 eV and its dE/dP is −78.7 meV per GPa.", "The integral of the spin density's size, which is 0.31 μB per atom, changes by −0.01% when squeezed and by +0.01% when stretched, so d ln m/d ln V is 0.01.", "The remaining notes are on the crystal's structure and ground state.", "Its volume ends 9% smaller and its cell's a ends 8% shorter than in the measured structure from which it began. The calculation leaves out thermal and zero-point expansion."]}, "run_times": {"this_property": ["r²SCAN+U+rVV10 relaxation in a fixed cell, 9 runs (52 atoms, 96 k-points, spin-polarised): from 92 s (2 steps) to 3.6 min (6 steps) on 16 vCPUs (AMD EPYC), summing to 25 min.", "r²SCAN+U+rVV10 single point with band energies, 3 runs (52 atoms, 96 k-points, bands at 79 k-points, spin-polarised): 69 to 82 s each on 16 vCPUs (AMD EPYC), summing to 3.7 min.", "Together these used 7.5 vCPU-hours."]}}